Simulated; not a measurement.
{"formula": "YScO3", "space_group": "Pnma", "property": "point defect", "of": {"defect": "Sc on Y's site"}, "method": {"name": "HSE06 supercell at one k-point, with the atoms held where r²SCAN left them after a search in PBEsol, and corrected for its size", "program": "VASP 6.6.1, with our DFT code for the band gap and the permittivities, and pydefect 0.10.1 for the correction", "known_error": "This sort of defect wasn't checked systematically, but donors' levels deeper than 0.1 eV were 0.3 eV from measured ones on average, and anion vacancies' 0.5 eV."}, "notes": ["Charges from +2 to −2 were calculated, in a supercell of 80 atoms whose images lie 10.8 Å apart. There, at one mean-value k-point, away from Γ, VASP relaxed 17 defect structures with PBEsol, and then, with r²SCAN, the best at each charge that the defect held. A relaxation stops, often at its first step in the second functional, once it is predicted to gain under 4 meV more in the first or 8 meV in the second, and that gain is counted. One that runs out of steps may have up to 50 meV left. The size correction (after Kumagai and Oba) uses a static permittivity of 21 to 34 by axis.", "Where Sc has a partly filled d or f shell, its levels are less sure, since its structures and spins are r²SCAN's, and a hybrid too can misplace such a shell.", "An electron that might trap itself beside it wasn't sought. This Sc has no valence electron left to give once the defect's charge is 0, so at +2 the further holes are on the host's atoms, some of which may have formed a new bond. Only the nearest neighbours are listed, so longer bonds may be left out.", "The remaining notes are on the crystal's structure and ground state.", "The gap in r²SCAN is typically 20 to 30% too narrow, by our tests."], "caution": "Some of these results are doubtful; see the notes after them.", "structure": {"cell": {"a": 5.712, "b": 7.911, "c": 5.421}, "sites": [["Y", "4c", 0.0631, 0.25, 0.4803], ["Sc", "4a", 0, 0, 0], ["O", "4c", 0.4433, 0.25, 0.6292], ["O", "8d", 0.1939, 0.5677, 0.691]], "relaxed_in": "r²SCAN", "starting_structure": "a calculated one from the Materials Project"}, "values": {"host_band_gap_eV": 6.33, "stable_charges": null, "transition_levels": [{"charges": "+2/0", "above_valence_band_eV": null, "below_conduction_band_eV": null}, {"charges": "0/-1", "above_valence_band_eV": 5.52, "below_conduction_band_eV": 0.81}, {"charges": "-1/-2", "above_valence_band_eV": 5.96, "below_conduction_band_eV": 0.37}]}, "ground_state": {"method": "r²SCAN", "program": "our DFT code", "energy_above_hull_meV_per_atom": 15, "magnetic_order": "none"}, "notes_on_the_results": {"notes": ["VASP then ran HSE06 on five of the defect's structures and on the perfect cell, with the atoms held. Those are the states that were stable in r²SCAN or might become so, and the hybrid hasn't tested any other charge. The valence-band top is the perfect cell's highest level, moved by r²SCAN's step from its k-point to the true top, and the gap of 6.3 eV is HSE06's by our DFT code.", "The study in r²SCAN has these doubts. A hole traps itself beside it by 0.60 eV, and in the perfect crystal by 0.47 eV, so the defect hardly binds it, and the energy and levels at a charge of +1 aren't counted. Whether a charge more positive than 0 is stable isn't known, since that turns on an energy that this method can't give. The hybrid ran only on its structures, so a level beside a charge of +1 isn't settled here either.", "As the Fermi level rises through the gap, the defect's charge seems to go from +2 to 0, then −1, then −2. (+2/0) isn't settled, and came out 0.68 eV above the valence-band top and 5.65 eV below the conduction-band bottom. It takes more than one electron at once (negative U), and there the charge +1 lies 0.34 eV higher. (0/−1) lies 5.52 eV above the valence-band top and 0.81 eV below the conduction-band bottom. (−1/−2) lies 5.96 eV above the valence-band top and 0.37 eV below the conduction-band bottom.", "Counting from the valence-band top, the study from r²SCAN's energies, in the same gap, has (+2/+1) unsettled at 0.49 eV; (+1/0) at 0.60 eV; (0/−1) at 5.43 eV; (−1/−2) at 5.76 eV. That study's energy at a charge of +1 isn't plain r²SCAN's, whose self-interaction tends to spread a carrier. The trapped hole's energy is taken from its orbital, as calculated in the same structure without that carrier. Not all of that study's levels are settled.", "At a charge of 0, it has 6 O at 2.06 to 2.60 Å, where Y had 6 O at 2.22 to 2.54 Å. At a charge of −1, with one unpaired electron and 67% of the atoms' spin on one Sc, it has 6 O at 2.08 to 2.72 Å, where Y had 6 O at 2.22 to 2.54 Å, and lies 0.3 Å off the site. At a charge of −2, it has 5 O at 2.10 to 2.51 Å, where Y had 6 O at 2.22 to 2.54 Å, and lies 0.3 Å off the site, and one O atom has moved 0.8 Å away from the defect's site. At a charge of +2, it has 6 O at 2.06 to 2.23 Å, where Y had 6 O at 2.22 to 2.54 Å, and lies 0.4 Å off the site, and 2 O atoms have moved 0.7 to 0.9 Å off their sites.", "At a charge of +2, HSE06 leaves a force of 0.9 eV/Å, net of any in the perfect cell, on an atom, so that state might gain up to some tenths of an eV by relaxing. With self-interaction taken out, the study in r²SCAN traps a hole 0.60 eV from the valence-band top, at a charge of +1. Methods can differ by half an eV or more on such a carrier, even on one structure.", "In the study in r²SCAN, the last electron at a charge of −2 is bound hardly more deeply, if at all, than one that traps itself in the perfect crystal, which gains 0.47 eV with its self-interaction avoided. So it may belong or pass to the host, and that charge may not be stable. HSE06 often makes so wide a gap too narrow, by a few tenths of an eV or, in the widest, by over 2 eV, so levels may lie further from one edge or both than is given, and one just inside the true gap may be missed."]}, "run_times": {"this_property": ["Our DFT code, r²SCAN single point (20 atoms, 36 k-points): 6 s on 4 vCPUs (AMD EPYC).", "Our DFT code, HSE06 single point with band energies (20 atoms, 24 k-points, bands at 1 k-point): 37 s on 16 vCPUs (AMD EPYC).", "Our DFT code, r²SCAN single point with band energies (20 atoms, 90 k-points, bands at 4 k-points): 14 s on 4 vCPUs (AMD EPYC).", "Our DFT code, r²SCAN DFPT Γ-point phonons, permittivity and Born charges with their ground state (20 atoms, 36 k-points, further k-points of its own for the field's response): 38 s on 16 vCPUs (AMD EPYC).", "pydefect, finite-size charge corrections, 31 runs: 1 to 4 s each on 4 vCPUs (AMD EPYC), summing to 80 s.", "Its runs, timed or not, include those on the perfect crystal, and the semilocal search for the defect's structures."]}}